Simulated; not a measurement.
{"formula": "MoCoNi6", "space_group": "Amm2", "property": "magnetic moments under pressure", "method": {"name": "r²SCAN, from cells of slightly less and more volume with the shape and atoms relaxed, at 0 K", "program": "dft", "known_error": "In our tests of r²SCAN on three strongly magnetic metals, the net moment's fall with pressure was within 12% of the measured one in two of them, but three times too small in YFe₂, and in 29 crystals whose d ln m/d ln V was 1 or more, another meta-GGA found no magnetic order in half, and typically differed by a factor of two in the rest."}, "notes": ["The remaining notes are on the crystal's structure and ground state.", "r²SCAN puts the magnetic metals Cr, Fe and Co too low in energy beside many of their compounds, so one that has been made can seem unstable, most of all where that element is among its competing phases.", "r²SCAN can give a metal moments that are too large, or that the real one lacks, and can choose the wrong order."], "values": {"log_moment_slope_with_log_volume": 1.48, "hydrostatic_bulk_modulus_GPa": 228}, "structure": {"cell": {"a": 3.494, "b": 7.166, "c": 7.077}, "sites": [["Mo", "2a", 0, 0, 0], ["Co", "2b", 0.5, 0, 0.255], ["Ni", "2a", 0, 0, 0.4988], ["Ni", "2b", 0.5, 0, 0.7483], ["Ni", "4d", 0, 0.2494, 0.25], ["Ni", "4e", 0.5, 0.2484, 0.5003]], "relaxed_in": "r²SCAN", "starting_structure": "a calculated one from the Alexandria database"}, "ground_state": {"method": "r²SCAN", "program": "dft", "energy_above_hull_meV_per_atom": 80, "magnetic_order": "ferromagnetic"}, "notes_on_the_results": {"notes": ["With 2% less and more volume (steps of 0.02 in ln V), and the shape and atoms relaxed, in the same magnetic order, the pressure changes by +4.79 and −4.34 GPa, which is a bulk modulus of 228 GPa. Each 1% of volume changes a by 0.29%, b by 0.35% and c by 0.35%.", "The integral of the spin density's size, which is 0.51 μB per atom, changes by −2.85% when squeezed and by +3.06% when stretched, so d ln m/d ln V is 1.48. The net moment changes by −0.024 and +0.023 μB per formula unit."]}, "run_times": {"this_property": ["r²SCAN relaxation in a fixed cell, 6 runs (8 atoms, 1,008 k-points, spin-polarised): from 21 s (3 steps) to 91 s (4 steps) on 16 vCPUs, summing to 5.1 min."]}}